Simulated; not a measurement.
{"formula": "Sc4N2S3", "space_group": "C2/m", "property": "lattice thermal conductivity", "of": {"temperature_K": 600}, "method": {"name": "the phonons' Boltzmann equation with three-phonon, four-phonon and isotope scattering, and wave-like tunnelling between branches, on forces from r²SCAN", "program": "The DFT code, phono3py 4.13 and FourPhonon 1.3, with our own scripts for the force constants", "known_error": "In our test of r²SCAN near 300 K on 44 crystals that are bonded in three dimensions, it lay typically 13% above single crystals' measured values and 50% above polycrystals', and one in ten was off by a factor of 2."}, "notes": ["The crystal is taken as perfectly ordered, and any mixing of its elements on one kind of site, as in a solid solution, would usually lower the conductivity, and greatly if their masses differ widely.", "The conductivity is a mean over directions, for the perfect lattice as it is at 0 K, whether or not that survives to this temperature.", "The force constants were fitted to the forces in 158 randomly displaced supercells, with Born charges found by perturbation theory with r²SCAN.", "The strongest bonds set the cubic forces' share, which says little of a loosely held atom.", "The carriers' medians are weighted by the heat that each mode carries, and that of the free path needn't be the product of the other two. These medians follow whichever modes still carry the heat, so more scattering can raise them.", "Branches are counted from the lowest at each wavevector.", "The phonons' mesh has 1,050 wavevectors, and a listed mode's share of the heat is that of all its equivalent wavevectors together. The modes nearest Γ also stand for the longer waves that the mesh misses, so their shares, and those of the lowest frequencies, depend on the mesh. The four-phonon rates are sampled at random, so the lifetime and share of a mode that is scattered mostly that way can be far off.", "Tunnelling between branches is in the conductivity, and is left out of the shares of the heat and of the medians.", "An element's sites are numbered in the order in which the structure lists them.", "Wavevectors q are in the reciprocal axes of the conventional cell.", "The remaining notes are on the crystal's structure and ground state.", "The gap in r²SCAN is typically 20 to 30% too narrow, by our tests."], "structure": {"cell": {"a": 12.094, "b": 3.582, "c": 9.165, "beta": 127.75}, "sites": [["Sc", "4i", 0.2345, 0, 0.3511], ["Sc", "4i", 0.4386, 0, 0.1515], ["N", "4i", 0.3597, 0, 0.6346], ["S", "2a", 0, 0, 0], ["S", "4i", 0.1741, 0, 0.7803]], "relaxed_in": "r²SCAN", "starting_structure": "a calculated one from the Materials Project"}, "values": {"conductivity_W_per_m_K": 4.3, "conductivity_by_axis_W_per_m_K": {"a": 3.6, "b": 6.0, "c": 3.7}, "principal_conductivities_W_per_m_K": [3.1, 3.8, 6.0], "isotopically_pure_conductivity_W_per_m_K": 4.3, "conductivity_in_100_nm_grains_W_per_m_K": 3.3, "conductivity_by_axis_within_one_100_nm_grain_W_per_m_K": {"a": 2.6, "b": 4.8, "c": 2.7}, "frequency_below_which_heat_is_carried_in_100_nm_grains_cm-1": {"50%": 106, "90%": 299}, "percent_of_heat_by_the_lowest_three_branches_in_100_nm_grains": 61, "lattice_thermal_diffusivity_mm2_per_s": 1.9, "isochoric_heat_capacity_MJ_per_m3_K": 2.25, "heat_carriers": {"median_free_path_nm": 16, "median_speed_km_per_s": 3.7, "median_lifetime_ps": 3.8, "percent_of_heat_capacity_that_carries_half_the_heat": 1.2}, "frequency_below_which_heat_is_carried_cm-1": {"50%": 88, "90%": 253}, "percent_of_heat_by_frequency_cm-1": {"0 to 50": 24, "50 to 100": 33, "100 to 150": 16, "150 to 200": 11, "200 to 250": 6, "250 to 300": 3, "300 to 350": 2, "350 to 400": 1, "400 to 450": 1, "over 450": 4}, "percent_of_heat_by_branch": {"1": 26, "2": 24, "3": 19, "4": 3, "5": 2, "6": 3, "7 to 27": 22}, "modes_that_carry_the_most_heat": [{"branch": 2, "at": "q = (1/5, 1/15, −1/7)", "equivalent_wavevectors": 4, "frequency_cm-1": 38, "speed_km_per_s": 4.3, "lifetime_ps": 53, "percent_of_heat": 3.8}, {"branch": 1, "at": "q = (1/5, 0, −1/7)", "equivalent_wavevectors": 2, "frequency_cm-1": 22, "speed_km_per_s": 3.9, "lifetime_ps": 80, "percent_of_heat": 2.7}, {"branch": 1, "at": "q = (1/5, 1/15, −1/7)", "equivalent_wavevectors": 4, "frequency_cm-1": 35, "speed_km_per_s": 4.1, "lifetime_ps": 35, "percent_of_heat": 2.4}, {"branch": 1, "at": "q = (0, 1/15, 0)", "equivalent_wavevectors": 2, "frequency_cm-1": 28, "speed_km_per_s": 4.4, "lifetime_ps": 50, "percent_of_heat": 2.4}, {"branch": 3, "at": "q = (1/5, 0, −1/7)", "equivalent_wavevectors": 2, "frequency_cm-1": 45, "speed_km_per_s": 7.4, "lifetime_ps": 18, "percent_of_heat": 2.1}, {"branch": 3, "at": "q = (0, 1/15, 0)", "equivalent_wavevectors": 2, "frequency_cm-1": 49, "speed_km_per_s": 7.9, "lifetime_ps": 12, "percent_of_heat": 1.8}, {"branch": 3, "at": "q = (1/5, 1/15, 0)", "equivalent_wavevectors": 4, "frequency_cm-1": 68, "speed_km_per_s": 7.2, "lifetime_ps": 7.1, "percent_of_heat": 1.5}, {"branch": 3, "at": "q = (0, 1/15, 1/7)", "equivalent_wavevectors": 4, "frequency_cm-1": 67, "speed_km_per_s": 7.1, "lifetime_ps": 6.7, "percent_of_heat": 1.4}], "heat_capacity_weighted_anharmonic_linewidth_percent_of_frequency": 2.5, "cubic_forces_at_classical_thermal_displacements_percent_of_harmonic": 21, "four_phonon_percent_of_heat_carrying_phonons_scattering": 16, "tunnelling_percent_of_conductivity": 7}, "ground_state": {"method": "r²SCAN", "program": "dft", "energy_above_hull_meV_per_atom": 43, "magnetic_order": "none"}, "notes_on_the_results": {"notes": ["The direction of the lowest principal value lies 19° from the normal to b and c.", "The conductivity would be 24% higher without four-phonon scattering, and 1% lower in the relaxation-time approximation.", "Our own correction for the longest sound waves, which phono3py's mesh samples poorly, gives 10% of the conductivity.", "The grains' walls are taken to scatter every phonon. The conductivity in grains includes 0.31 W/(m K) of tunnelling, which was calculated again with the walls' scattering added to the modes' widths. The values by axis within one grain include tunnelling.", "Tunnelling isn't calculated again for the mean values without four-phonon scattering and with one isotope of each element, but is held at 0.31 W/(m K).", "By the fitted force constants, the lowest optical mode at Γ is 134 cm⁻¹, with 76% of its kinetic energy on S (74% on S2) and 21% on Sc (14% on Sc1); and the lowest mode of the waves that double the cell, at q = (0, 0, 1/2), is 71 cm⁻¹, moving the atoms mostly along a, with 51% of its kinetic energy on Sc (32% on Sc2 and 20% on Sc1) and 43% on S (24% on S2 and 19% on S1). A mode can be low because its atoms are heavy, so these shares needn't show which atom is held most loosely.", "A separate calculation of its harmonic spectrum, by frozen waves, found no imaginary mode at its own wavevectors."]}, "run_times": {"this_property": ["Drawing of randomly displaced supercells: 1 s on 4 vCPUs (Intel Xeon).", "r²SCAN single point, 88 runs: from 6 s (45 atoms, 2×2×2 k-mesh) to 21 s (45 atoms, 24 k-points) on 16 vCPUs, summing to 15 min.", "r²SCAN single point, 74 runs: from 10 s (27 atoms, 2×2×2 k-mesh) to 27 s (36 atoms, 12 k-points) on 4 vCPUs (AMD EPYC), summing to 25 min.", "r²SCAN DFPT permittivity and Born charges with their ground state (9 atoms, 108 k-points, further k-points of its own for the field's response): 16 s on 16 vCPUs (AMD EPYC).", "phono3py and FourPhonon, phonon Boltzmann transport with three-phonon scattering and randomly sampled four-phonon processes, after a fit of force constants to given forces (9 atoms, 1,050 three-phonon q-points): 6.7 min on 16 vCPUs (AMD EPYC).", "Together these used 7.6 vCPU-hours."]}}